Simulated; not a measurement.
{"formula": "RbAgYBr5", "space_group": "C2/c", "property": "band gap", "method": {"name": "HSE06, without phonons or spin–orbit coupling, but for the values that name the coupling", "program": "dft"}, "structure": {"cell": {"a": 8.934, "b": 12.568, "c": 10.269, "beta": 107.94}, "sites": [["Rb", "4e", 0, 0.3631, 0.25], ["Ag", "4e", 0, 0.6718, 0.25], ["Y", "4a", 0, 0, 0], ["Br", "4e", 0, 0.0885, 0.25], ["Br", "8f", 0.1207, 0.1961, 0.6037], ["Br", "8f", 0.1919, 0.4311, 0.9668]], "relaxed_in": "r²SCAN+rVV10", "starting_structure": "a calculated one from the Alexandria database"}, "values": {"band_gap_eV": 4.25, "gap_type": "direct", "valence_top_at": "Γ", "conduction_bottom_at": "Γ", "least_direct_gap_eV": 4.25, "band_gap_with_spin_orbit_eV": 4.21}, "ground_state": {"method": "r²SCAN+rVV10", "program": "dft", "energy_above_hull_meV_per_atom": 48, "band_gap_eV": 3.39, "magnetic_order": "none"}, "notes_on_the_results": {"notes": ["The gap with spin–orbit coupling is HSE06's, less the 0.04 eV that the coupling takes from the gap in r²SCAN on this structure."], "on_the_method": {"known_error": "In our tests on ten ionic halides to which it gave 4 to 6 eV, HSE06 was 1.1 to 2.6 eV narrower than the measured band gap."}}, "run_times": {"this_property": ["HSE06 single point with band energies (16 atoms, 12 k-points, bands at 4 k-points): 34 s on 16 vCPUs (Intel Xeon).", "r²SCAN single point (16 atoms, 18 k-points): 13 s on 4 vCPUs (Intel Xeon).", "r²SCAN single point (16 atoms, 84 k-points): 6 s on 16 vCPUs (AMD EPYC).", "r²SCAN single point with band energies (16 atoms, 18 k-points, bands at 54 k-points): 11 s on 16 vCPUs (Intel Xeon).", "r²SCAN single point with band energies (16 atoms, 18 k-points, bands at 5 k-points): 15 s on 4 vCPUs (Intel Xeon).", "r²SCAN+SOC single point with band energies (16 atoms, 18 k-points, with a search for the band edges over many further k-points): 21 s on 16 vCPUs (Intel Xeon).", "Together these used 21 vCPU-minutes.", "Of these, the runs added for a study of the band edges with spin–orbit coupling (methods run: r²SCAN, r²SCAN+SOC) used 12 vCPU-minutes.", "A calculation may also rest on runs that weren't added for it."]}}